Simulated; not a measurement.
{"formula": "Cr3(P2O7)2", "space_group": "P2_1/c", "property": "magnetic ground state among collinear orders", "method": {"name": "r²SCAN+U (U = 1 eV on Cr)", "program": "dft", "known_error": "On oxides and halides with a U in our tests, it told rightly whether a magnet has a net moment or is an antiferromagnet in 158 of 184, missed measured ordered moments by 0.3 μB on average, and gave an order to 10 of 11 that really have none. Its competing phases and elements may have used any of our builds. Put on one zero, their energies agreed within 0.13 meV per atom in nine of ten, but about one magnetic run in fifty ended in another state."}, "notes": ["The moments are spins alone, and a site's is that within a sphere whose radius is about 0.4 of its atom's shortest bond.", "A label such as Cr1 counts that element's sites, in the structure's order.", "The polarisation is averaged over about 0.1 eV."], "caution": "Some of these results are doubtful; see the notes after them.", "values": {"magnetic_order": "ferromagnetic", "kind_of_order_is_decided_in_this_method": false, "net_moment_μB_per_formula_unit": 10.0, "magnetisation_T": 0.47, "site_moments_μB": {"Cr1": 2.45, "Cr2": 2.79}, "spin_polarisation_at_fermi_level_percent": 100, "whole_band_gap_of_the_insulating_spin_eV": 4.59, "list_of_orders": [{"order": "parallel spins", "energy_meV_per_magnetic_atom": 0}, {"order": "spins opposed in all of the Cr1–Cr2 pairs at 3.19 Å, none of the Cr2–Cr2 pairs at 5.01 Å and none at 5.10 Å", "energy_meV_per_magnetic_atom": 0.6}, {"order": "spins opposed in half of the Cr1–Cr2 pairs at 3.19 Å, none of the Cr2–Cr2 pairs at 5.01 Å and none at 5.10 Å", "energy_meV_per_magnetic_atom": 0.9}]}, "structure": {"cell": {"a": 7.253, "b": 7.898, "c": 9.309, "beta": 110.87}, "sites": [["Cr", "2a", 0, 0, 0], ["Cr", "4e", 0.1948, 0.1334, 0.5283], ["P", "4e", 0.1099, 0.709, 0.8039], ["P", "4e", 0.3992, 0.038, 0.2925], ["O", "4e", 0.0021, 0.2057, 0.8728], ["O", "4e", 0.0284, 0.5797, 0.8893], ["O", "4e", 0.1236, 0.6188, 0.3732], ["O", "4e", 0.2642, 0.0965, 0.1298], ["O", "4e", 0.3216, 0.6483, 0.8162], ["O", "4e", 0.3696, 0.1538, 0.411], ["O", "4e", 0.3891, 0.5074, 0.19]], "relaxed_in": "r²SCAN+U (U = 1 eV on Cr)", "starting_structure": "a calculated one from the Materials Project"}, "ground_state": {"method": "r²SCAN+U", "program": "dft", "energy_above_hull_meV_per_atom": 46}, "notes_on_the_results": {"notes": ["By their coarse meshes of k-points, the list's energies can be several meV off.", "Another structure of this formula, one from the Materials Project in space group P-1, lies 40 meV per atom below the crystal.", "The magnetic order is undecided, since the lowest states are too close to rank with confidence. One of them has a net moment of 4.0 μB per formula unit, and the values are for another.", "This is the lowest state found from 20 collinear starts. The list's distances and energies, per Cr, are from rougher runs with fewer k-points, on the structure relaxed from parallel spins. With the two compared states relaxed and with the full k-points, the best other state lies within 0.1 meV per Cr of it. The list leaves out further states, from +1.4 up.", "The electrons with a U may settle in several states, and this is the lowest that a search found in this cell.", "The ground state's Fermi level lies about 0.2 eV above a gap of about 1.7 eV, with 2 electrons between them for every 42 atoms, and about 0.2 eV below a gap of about 0.6 eV, with 2 holes between them for every 42 atoms. A functional without exact exchange, or a high symmetry, can spread out a carrier that the real crystal traps. It is a half-metal, with its gap in the minority spin.", "The crystal comes out as a metal with its U, which suits insulators: a U favours moments, and an order of charges or orbitals that would open a gap can be missed."]}}